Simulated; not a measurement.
{"formula": "RbZrVF7", "space_group": "Cmcm", "property": "Bader charges", "method": {"name": "r²SCAN+U (U = 1 eV on V), with Bader's analysis of the density", "program": "our DFT code", "known_error": "In our tests on over 100 crystals, our DFT code's and VASP's mean charges of an element differed by 0.01 e in the median, and by about 0.3 e at most, in perchlorates, where our DFT code's match a calculation with all the electrons."}, "notes": ["A Bader charge is not an oxidation state: in a salt it's usually smaller, and in an alloy it also counts how the atoms share the space.", "Our own script averages the atoms' charges, and gives any maximum of the density on a bond between two like atoms of a non-metal or metalloid to those atoms.", "The remaining notes are on the crystal's structure and ground state.", "In our tests on five chlorides and bromides, the gap in r²SCAN with a U was up to 1.5 eV too narrow. We have tested no fluoride, whose gap may be several eV too narrow.", "r²SCAN+U can choose the wrong magnetic order, or give one to a crystal that really has none."], "structure": {"cell": {"a": 6.589, "b": 11.235, "c": 8.202}, "sites": [["Rb", "4a", 0, 0, 0], ["Zr", "4c", 0, 0.3153, 0.25], ["V", "4c", 0, 0.6819, 0.25], ["F", "4c", 0, 0.499, 0.25], ["F", "8f", 0, 0.3103, 0.4975], ["F", "8g", 0.184, 0.1611, 0.25], ["F", "8g", 0.1982, 0.8642, 0.25]], "relaxed_in": "r²SCAN+U (U = 1 eV on V)", "starting_structure": "a calculated one from the Open Quantum Materials Database"}, "values": {"mean_charges_e": {"Rb": 0.93, "Zr": 2.88, "V": 1.68, "F": -0.78}, "mean_basin_volumes_Å3": {"Rb": 26.3, "Zr": 9.5, "V": 10.3, "F": 15.0}}, "ground_state": {"method": "r²SCAN+U", "program": "our DFT code", "energy_above_hull_meV_per_atom": 23, "magnetic_order": "antiferromagnetic"}, "notes_on_the_results": {"notes": ["The remaining notes are on the crystal's structure and ground state.", "Another structure of this formula, one built by analogy with a form of KZrVF₇, in space group Pnna, lies 20 meV per atom below the crystal."]}, "run_times": {"this_property": ["Our DFT code, r²SCAN+U single point with Bader charges (20 atoms, 144 k-points, spin-polarised): 48 s on 16 vCPUs (Intel Xeon)."]}}